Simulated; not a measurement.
{"formula": "LiFe2Cl6", "space_group": "C2", "property": "altermagnetism and spin splitting", "method": {"name": "r²SCAN+U+rVV10 (U = 2.5 eV on Fe)", "program": "dft", "known_error": "Its classing of a given order agreed with a second analysis for all 137 antiferromagnets in our tests, and r²SCAN overstated the largest splitting by 40% in the one metal that we set against photoemission (Yang et al., arXiv:2405.12575)."}, "notes": ["These values belong to the calculated collinear order, which may well not be the real one, and another order would have others.", "The remaining notes are on the crystal's structure and ground state.", "In our tests on five chlorides and bromides, the gap in r²SCAN with a U was up to 1.5 eV too narrow.", "r²SCAN+U+rVV10 can choose the wrong magnetic order, or give one to a crystal that really has none.", "With a U, an order of the d orbitals can distort a crystal far more than it really does."], "caution": "The crystal's structure or ground state is in some doubt; see the notes after the results.", "structure": {"cell": {"a": 12.239, "b": 11.048, "c": 6.395, "beta": 100.33}, "sites": [["Li", "2a", 0, 0, 0], ["Li", "2b", 0, 0.2004, 0.5], ["Fe", "4c", 0.1934, 0.5137, 0.5541], ["Fe", "4c", 0.2063, 0.7016, 0.0466], ["Cl", "4c", 0.1076, 0.1795, 0.8616], ["Cl", "4c", 0.1183, 0.8541, 0.8618], ["Cl", "4c", 0.1238, 0.0177, 0.3776], ["Cl", "4c", 0.1286, 0.353, 0.3743], ["Cl", "4c", 0.1286, 0.6773, 0.3662], ["Cl", "4c", 0.1311, 0.5202, 0.8625]], "relaxed_in": "r²SCAN+U+rVV10 (U = 2.5 eV on Fe)", "starting_structure": "a calculated one from the Alexandria database"}, "values": {"is_altermagnet": true, "largest_spin_moment_within_a_sphere_μB": 3.88, "wave_type": "d", "mean_splitting_in_the_top_1_eV_of_filled_states_eV": 0.017, "mean_splitting_in_the_bottom_1_eV_of_empty_states_eV": 0.005, "largest_splitting_in_those_filled_states_eV": 0.1, "is_clearly_below_other_sorts_of_order": false, "best_other_order_less_best_altermagnet_meV_per_magnetic_atom": 0.1}, "ground_state": {"method": "r²SCAN+U+rVV10", "program": "dft", "energy_above_hull_meV_per_atom": 74, "magnetic_order": "antiferromagnetic", "kind_of_order_is_decided_in_this_method": false}, "notes_on_the_results": {"notes": ["In the calculated order, spins are opposed in all of the Fe1–Fe2 pairs at 3.75 Å and in all at 3.88 Å. An element's sites are numbered as they come in the structure. The real crystal's pattern can be another.", "It is an altermagnet, of d-wave type. No translation or inversion takes one spin's atoms to the other's, but a twofold rotation does. So the two spins' bands are split, with a sign that changes across two surfaces through Γ. Of the orders that were searched, the best that isn't an altermagnet lies within 0.5 meV per Fe of it, which is too close to rank. An order that alternates from cell to cell is no altermagnet. For each of the 5 distinct ways to double the cell, the one that is most like this order was also run, with no atom moved from this order's own relaxed structure. The lowest of those, which alternates across the (110) planes, lies within 0.5 meV per Fe of it, which is too close to rank. The energy that is given for the best other order counts the lowest of the doubled cells too.", "The splittings leave out spin–orbit coupling, and are between each band and the same band of the other spin at its k-point. A mean splitting is over a mesh of 251 k-points that is skewed to keep off the planes where symmetry allows no splitting. The largest splitting found in the top 1 eV of the filled states is 0.10 eV, between −0.85 and −0.75 eV from the valence top, at the zone-boundary point k = (0.5, 0.5, 0). Bands are paired in order of energy, which understates a splitting where they cross. Here k is in the reciprocal axes of the conventional cell.", "Its class and wave type belong to the distorted crystal, and can be others in space group C2/c, with which the relaxation began.", "The remaining notes are on the crystal's structure and ground state.", "The crystal's relaxation moved far from the starting structure.", "The crystal's relaxation began in space group C2/c with 18 atoms in the primitive cell, and didn't keep that symmetry.", "The magnetic order is undecided, since the lowest states are too close to rank with confidence.", "The gap depends on the order: in r²SCAN+U+rVV10 and on the same k-points, another state, with a net moment of 1.0 μB per formula unit, has a gap that is 0.05 eV narrower."]}, "run_times": {"this_property": ["r²SCAN+U+rVV10 single point with band energies (18 atoms, 90 k-points, bands at 125 k-points, spin-polarised): 49 s on 16 vCPUs (AMD EPYC).", "r²SCAN+U+rVV10 single point, 6 runs (spin-polarised): from 40 s (18 atoms, 64 k-points) to 2.9 min (36 atoms, 32 k-points) on 16 vCPUs (Intel Xeon), summing to 7.5 min.", "Together these used 2.2 vCPU-hours."]}}